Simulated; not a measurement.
{"formula": "Ag3PdSc3O8", "space_group": "C2/m", "property": "effective masses", "method": {"name": "r²SCAN without spin–orbit coupling or phonons, as the bare bands' conductivity masses, averaged over each edge's carriers at 300 K", "program": "The DFT code and BoltzTraP2 26.3.1"}, "notes": ["A carrier's mass is the harmonic mean over directions.", "The distance to the next band is the least at one k-point, among the states within 0.1 eV of the edge.", "Coordinates of k are in the reciprocal axes of the conventional cell.", "The remaining notes are on the crystal's structure and ground state.", "r²SCAN puts Cu's and Ag's filled d levels too high, so such a compound's gap is typically 0.8 to 1.5 eV too narrow, and can close."], "caution": "Some of these results are doubtful; see the notes after them.", "structure": {"cell": {"a": 10.95, "b": 6.285, "c": 7.523, "beta": 124.53}, "sites": [["Ag", "2a", 0, 0, 0], ["Ag", "4e", 0.25, 0.25, 0], ["Pd", "2d", 0, 0.5, 0.5], ["Sc", "2c", 0, 0, 0.5], ["Sc", "4f", 0.25, 0.25, 0.5], ["O", "4i", 0.0998, 0, 0.3344], ["O", "4i", 0.4004, 0, 0.6601], ["O", "8j", 0.1451, 0.2582, 0.6685]], "relaxed_in": "r²SCAN", "starting_structure": "a calculated one from the Alexandria database"}, "values": {"electron_mass_mₑ": 1.5, "electron_masses_by_direction_mₑ": {"along b": 0.94, "at 6° from a": 1.4, "at 6° from the normal to the ab plane": 4.5}, "electron_density_of_states_mass_mₑ": 2.6, "effective_density_of_conduction_states_at_300_K_per_cm3": 1.1e+20, "conduction_bottom_at": "zone-boundary point k = (0.5, 0.5, 0)", "distance_to_the_next_conduction_band_eV": 0.82, "hole_mass_mₑ": 2.8, "hole_masses_by_direction_mₑ": {"at 2° from a": 1.4, "along b": 3.4, "at 2° from the normal to the ab plane": 12}, "hole_density_of_states_mass_mₑ": 4.6, "effective_density_of_valence_states_at_300_K_per_cm3": 2.5e+20, "valence_top_at": "zone-boundary point k = (0, 0, 0.5)", "distance_to_the_next_valence_band_eV": 0.0}, "ground_state": {"method": "r²SCAN", "program": "dft", "energy_above_hull_meV_per_atom": 70, "magnetic_order": "none"}, "notes_on_the_results": {"notes": ["The gap of these bands, 1.25 eV, is well under HSE06's with spin–orbit coupling, 2.22, so their edges may be other states than the real ones, or have other shapes."], "on_the_method": {"known_error": "These bands' gap is far from HSE06's, which our tests don't cover, and a light band's mass can then be off by a factor of two or more."}}, "run_times": {"this_property": ["r²SCAN single point with band energies, 5 runs (15 atoms, 45 k-points): from 7 s (bands at 80 k-points) to 24 s (bands at 320 k-points) on 16 vCPUs (AMD EPYC), summing to 87 s.", "BoltzTraP2, band interpolation and Boltzmann transport (15 atoms, 4 bands, 592 irreducible k-points): 10 s on 4 vCPUs (AMD EPYC).", "Together these used 24 vCPU-minutes."]}}